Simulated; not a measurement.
{"formula": "Mn2Pt9Sb", "space_group": "P4/mmm", "property": "relaxed structure and formation energy", "method": {"name": "r²SCAN", "program": "our DFT code", "known_error": "On magnetic metals in our tests, it missed measured formation enthalpies by 0.08 eV per atom and volumes by 2% on average. Its competing phases and elements may have used any of our builds. Put on one zero, their energies agreed within 0.13 meV per atom in nine of ten, but about one magnetic run in fifty ended in another state."}, "notes": ["A learned potential took the relaxation's first steps, and DFT finished it. No distortion of lower symmetry was looked for, except any that an order of spins or orbitals brings, so the crystal may be unstable against one.", "The values with spin–orbit coupling rest on a further run, with no atom moved and the spins started along c. All the others leave it out. In our tests on six compounds, our DFT code and VASP differed by 0.01 eV per atom on average in the coupling's effect on the formation energy.", "The hull is built from a list of measured and predicted phases of these elements, in the same method. Most of those were relaxed by a learned potential and then loosely by DFT, which in a few left the potential's cell as it was.", "In our tests the cohesive energies of 22 transition metals missed by 0.4 eV per atom on average, and a compound carries its elements' errors in proportion.", "The states at the Fermi level are averaged over about 0.1 eV.", "A label such as Pt1 counts that element's sites, in the structure's order.", "The formation energy is relative to antiferromagnetic δ-Mn (lower in r²SCAN than its usual form), fcc Pt and rhombohedral Sb.", "Our list of phases has no other structure of this formula, so none was compared.", "r²SCAN can give a metal moments that are too large, or that the real one lacks, and can choose the wrong order."], "values": {"formation_energy_eV_per_atom": -0.406, "energy_above_hull_meV_per_atom": 32, "cohesive_energy_eV_per_atom": 5.42, "band_gap_eV": 0.0, "states_at_fermi_level_per_eV_per_atom": 0.71, "unenhanced_sommerfeld_coefficient_mJ_per_K2_per_mol_of_atoms": 1.67, "density_g_per_cm3": 17.71, "volume_Å3_per_atom": 15.53, "magnetic_order": "antiferromagnetic", "kind_of_order_is_decided_in_this_method": true, "net_moment_μB_per_formula_unit": 0.0, "formation_energy_with_spin_orbit_eV_per_atom": -0.377, "band_gap_with_spin_orbit_eV": 0.0, "states_at_fermi_level_with_spin_orbit_per_eV_per_atom": 0.67, "dimensions_of_bonding": 3, "is_polar": false, "nearest_neighbours_Å": {"Mn–Pt": 2.75, "Pt–Pt": 2.76, "Pt–Sb": 2.79}, "neighbours": {"Mn": "12 Pt (4 at 2.75, 4 at 2.78 and 4 at 2.79 Å) [cuboctahedron]", "Pt1": "4 Sb at 2.79 Å and 8 Pt at 2.89 Å [cuboctahedron]", "Pt2": "4 Mn at 2.75 Å and 8 Pt (4 at 2.77 and 4 at 2.79 Å) [cuboctahedron]", "Pt3": "8 Pt (4 at 2.76 and 4 at 2.77 Å) and 4 Mn at 2.79 Å [cuboctahedron]", "Pt4": "8 Pt (2 at 2.76, 4 at 2.79 and 2 at 2.89 Å), 2 Mn at 2.78 Å and 2 Sb at 2.89 Å [cuboctahedron]", "Sb": "12 Pt (4 at 2.79 and 8 at 2.89 Å) [cuboctahedron]"}, "shortest_distances_of_other_pairs_Å": {"Mn–Mn": 3.83, "Sb–Sb": 3.95}, "lowest_mixture_of_other_formulas": [{"formula": "MnPt5Sb", "space_group": "P4/mmm", "share_of_atoms": 0.583, "formation_energy_eV_per_atom": -0.452, "structure_is_from": "OQMD"}, {"formula": "MnPt5", "space_group": "Cmmm", "share_of_atoms": 0.25, "formation_energy_eV_per_atom": -0.357, "structure_is_from": "Alexandria"}, {"formula": "MnPt3", "space_group": "Pm-3m", "share_of_atoms": 0.167, "formation_energy_eV_per_atom": -0.515, "structure_is_from": "the Materials Project"}], "energy_above_that_mixture_meV_per_atom": 32}, "structure": {"cell": {"a": 3.946, "c": 11.966}, "sites": [["Mn", "2g", 0, 0, 0.3399], ["Pt", "1c", 0.5, 0.5, 0], ["Pt", "2e", 0, 0.5, 0.5], ["Pt", "2h", 0.5, 0.5, 0.3375], ["Pt", "4i", 0, 0.5, 0.176], ["Sb", "1a", 0, 0, 0]], "relaxed_in": "r²SCAN", "before_relaxation": {"source": "a calculated one from the Alexandria database", "space_group": "P4/mmm", "cell": {"a": 3.973, "c": 12.023}, "sites": [["Mn", "2g", 0, 0, 0.34], ["Pt", "1c", 0.5, 0.5, 0], ["Pt", "2e", 0, 0.5, 0.5], ["Pt", "2h", 0.5, 0.5, 0.3377], ["Pt", "4i", 0, 0.5, 0.1768], ["Sb", "1a", 0, 0, 0]]}}, "notes_on_the_results": {"notes": ["The relaxed crystal is itself among the listed phases, one from Alexandria."]}, "run_times": {"relaxation_and_ground_state": ["The learned potential PET-OMat, first guess at the structure, which DFT may not use (12 atoms): 8 s on 4 vCPUs (AMD EPYC).", "Our DFT code, r²SCAN single point, 3 runs (12 atoms, spin-polarised): from 11 s (50 k-points) to 27 s (256 k-points, light settings) on 4 vCPUs (AMD EPYC), summing to 54 s.", "Our DFT code, r²SCAN single point, 14 runs (spin-polarised): from 13 s (24 atoms, 128 k-points, light settings) to 71 s (48 atoms, 64 k-points, light settings) on 16 vCPUs (AMD EPYC), summing to 5.5 min.", "Our DFT code, r²SCAN relaxation, 2 runs (spin-polarised, 5 steps): 13 s (12 atoms, 196 k-points) and 78 s (24 atoms, 324 k-points) on 16 vCPUs (AMD EPYC).", "Our DFT code, r²SCAN single point with band energies (24 atoms, 324 k-points, bands at 77 k-points, spin-polarised): 57 s on 16 vCPUs (AMD EPYC).", "Our DFT code, r²SCAN single point with density of states (24 atoms, 98 k-points, 784-point k-mesh for the density of states, spin-polarised): 40 s on 16 vCPUs (AMD EPYC).", "Our DFT code, r²SCAN+SOC single point with density of states (24 atoms, 98 k-points, 784-point k-mesh for the density of states): 3.9 min on 16 vCPUs (Intel Xeon).", "Together these used 3.4 vCPU-hours."]}}